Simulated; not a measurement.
{"formula": "CrZn2Al8", "space_group": "C2/m", "property": "relaxed structure and formation energy", "method": {"name": "r²SCAN", "program": "dft", "known_error": "On magnetic metals in our tests, it missed measured formation enthalpies by 0.08 eV per atom and volumes by 2% on average. Its competing phases and elements may have used any of our builds. Put on one zero, their energies agreed within 0.13 meV per atom in nine of ten, but about one magnetic run in fifty ended in another state."}, "notes": ["A learned potential took the relaxation's first steps, and DFT finished it. No distortion of lower symmetry was looked for, except any that an order of spins or orbitals brings, so the crystal may be unstable against one.", "The hull is built from a list of measured and predicted phases of these elements, in the same method. Most of those were relaxed by a learned potential and then loosely by DFT, which in a few left the potential's cell as it was.", "In our tests the cohesive energies of 22 transition metals missed by 0.4 eV per atom on average, and a compound carries its elements' errors in proportion.", "The states at the Fermi level are averaged over about 0.1 eV.", "A label such as Al1 counts that element's sites, in the structure's order.", "The formation energy is relative to antiferromagnetic bcc Cr, hcp Zn and fcc Al.", "Our list of phases has no other structure of this formula, so none was compared.", "r²SCAN puts the magnetic metals Cr, Fe and Co too low in energy beside many of their compounds, so one that has been made can seem unstable, most of all where that element is among its competing phases. In our tests, the formation energies of CoSb, Co₂P, Zr₂Co, HfCo₂, FeGe, FeSi and Cr₃Si lay about 0.1 to 0.2 eV per atom above measured ones, but those of Pt's alloys with Cr or Fe (CrPt₃, FePt, FePt₃ and Fe₃Pt) lay about as far below.", "r²SCAN can give a metal moments that are too large, or that the real one lacks, and can choose the wrong order."], "caution": "Some of these results are doubtful; see the notes after them.", "structure": {"cell": {"a": 14.123, "b": 3.91, "c": 6.319, "beta": 104.3}, "sites": [["Cr", "2a", 0, 0, 0], ["Zn", "4i", 0.279, 0, 0.3779], ["Al", "4i", 0.0915, 0, 0.438], ["Al", "4i", 0.1801, 0, 0.9039], ["Al", "4i", 0.3643, 0, 0.8293], ["Al", "4i", 0.4562, 0, 0.2722]], "relaxed_in": "r²SCAN", "before_relaxation": {"source": "a calculated one from the Alexandria database", "space_group": "C2/m", "cell": {"a": 14.09, "b": 3.898, "c": 6.441, "beta": 102.9}, "sites": [["Cr", "2a", 0, 0, 0], ["Zn", "4i", 0.2823, 0, 0.3879], ["Al", "4i", 0.0903, 0, 0.425], ["Al", "4i", 0.1788, 0, 0.8977], ["Al", "4i", 0.3666, 0, 0.8396], ["Al", "4i", 0.4569, 0, 0.2717]]}}, "values": {"formation_energy_eV_per_atom": -0.017, "energy_above_hull_meV_per_atom": 56, "cohesive_energy_eV_per_atom": 3.21, "band_gap_eV": 0.0, "states_at_fermi_level_per_eV_per_atom": 0.35, "unenhanced_sommerfeld_coefficient_mJ_per_K2_per_mol_of_atoms": 0.82, "density_g_per_cm3": 3.92, "volume_Å3_per_atom": 15.37, "magnetic_order": "ferromagnetic", "kind_of_order_is_decided_in_this_method": false, "net_moment_μB_per_formula_unit": 2.68, "dimensions_of_bonding": 3, "is_polar": false, "nearest_neighbours_Å": {"Zn–Al": 2.73, "Al–Al": 2.75, "Cr–Al": 2.75}, "neighbours": {"Cr": "12 Al (2 at 2.75, 6 at 2.76 and 4 at 2.77 Å) [cuboctahedron]", "Zn": "10 Al at 2.73 to 2.98 Å and 2 Zn at 2.74 Å [cuboctahedron]", "Al1": "3 Zn (2 at 2.73 and 1 at 2.77 Å), 1 Cr at 2.75 Å and 8 Al at 2.75 to 2.90 Å [cuboctahedron]", "Al2": "8 Al at 2.75 to 2.90 Å, 1 Cr at 2.76 Å and 3 Zn (2 at 2.80 and 1 at 2.98 Å) [cuboctahedron]", "Al3": "7 Al (4 at 2.75, 2 at 2.76 and 1 at 2.78 Å), 2 Cr at 2.76 Å and 3 Zn (1 at 2.81 and 2 at 2.88 Å) [cuboctahedron]", "Al4": "1 Zn at 2.75 Å, 9 Al at 2.75 to 2.87 Å and 2 Cr at 2.77 Å [cuboctahedron]"}, "shortest_distances_of_other_pairs_Å": {"Cr–Cr": 3.91}, "lowest_mixture_of_other_formulas": [{"formula": "Al", "share_of_atoms": 0.455}, {"formula": "CrAl3", "space_group": "I4/mmm", "share_of_atoms": 0.364, "formation_energy_eV_per_atom": -0.201, "structure_is_from": "the Materials Project"}, {"formula": "Zn", "share_of_atoms": 0.182}], "energy_above_that_mixture_meV_per_atom": 56}, "notes_on_the_results": {"notes": ["The magnetic order is undecided, since the lowest states are too close to rank with confidence."]}, "run_times": {"relaxation_and_ground_state": ["The learned potential PET-OMat, first guess at the structure, which DFT may not use (11 atoms): 11 s on 4 vCPUs (AMD EPYC).", "r²SCAN single point, 2 runs (11 atoms): 9 s (280 k-points, light settings) and 10 s (72 k-points, spin-polarised) on 4 vCPUs.", "r²SCAN single point, 13 runs (spin-polarised): from 5 s (11 atoms, 320 k-points, light settings) to 25 s (22 atoms, 294 k-points) on 16 vCPUs, summing to 3.1 min.", "r²SCAN relaxation, 5 runs (spin-polarised): from 8 s (11 atoms, 225 k-points, 7 steps) to 30 s (22 atoms, 294 k-points, 4 steps) on 16 vCPUs, summing to 97 s.", "r²SCAN single point with band energies (11 atoms, 588 k-points, bands at 383 k-points, spin-polarised): 21 s on 16 vCPUs (Intel Xeon).", "Together these used 84 vCPU-minutes."]}}